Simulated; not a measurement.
{"formula": "V2OF5", "space_group": "C2", "property": "relaxed structure and formation energy", "method": {"name": "r²SCAN+U (U = 1 eV on V)", "program": "dft", "known_error": "On oxides and halides with a U in our tests, it missed measured formation enthalpies by 0.03 eV per atom and volumes by 1% on average. Its competing phases and elements may have used any of our builds. Put on one zero, their energies agreed within 0.13 meV per atom in nine of ten, but about one magnetic run in fifty ended in another state."}, "notes": ["A learned potential took the relaxation's first steps, and DFT finished it. No distortion of lower symmetry was looked for, except any that an order of spins or orbitals brings, so the crystal may be unstable against one.", "The hull is built from a list of measured and predicted phases of these elements, in the same method. Most of those were relaxed by a learned potential and then loosely by DFT, which in a few left the potential's cell as it was.", "The energies of the metals with a U, and of O₂, F₂ and Cl₂, each have a shift that is fitted to measured formation enthalpies.", "In our tests on fluorides of Cr and Co, the method favoured the metal's higher valence by about 0.2 eV per metal atom, which bears on the energy above the hull.", "A label such as V1 counts that element's sites, in the structure's order.", "The formation energy is relative to V's fitted energy, O₂'s fitted energy and F₂'s fitted energy.", "In our tests on five chlorides and bromides, the gap in r²SCAN with a U was up to 1.5 eV too narrow. We have tested no fluoride, whose gap may be several eV too narrow.", "r²SCAN+U can choose the wrong magnetic order, or give one to a crystal that really has none."], "caution": "Some of these results are doubtful; see the notes after them.", "values": {"formation_energy_eV_per_atom": -3.04, "energy_above_hull_meV_per_atom": 0, "band_gap_eV": 1.34, "gap_is_direct": false, "least_direct_gap_eV": 1.42, "density_g_per_cm3": 3.51, "volume_Å3_per_atom": 12.6, "magnetic_order": "ferromagnetic", "kind_of_order_is_decided_in_this_method": false, "net_moment_μB_per_formula_unit": 3.0, "dimensions_of_bonding": 3, "is_polar": true, "nearest_neighbours_Å": {"V–O": 1.64, "V–F": 1.89}, "neighbours": {"V1": "1 O at 1.64 Å and 5 F at 1.92 to 2.02 Å [VOF₅ octahedron, uneven bonds, angles 81 to 98°]", "V2": "5 F at 1.89 to 2.00 Å and 1 O at 1.93 Å [VF₅O octahedron, angles 88 to 96°]", "O": "2 V at 1.64 and 1.93 Å (156° apart)", "F1, F2, F3, F4, F5 and F6": "2 V at 1.89 to 2.02 Å (140 to 156° apart)"}, "shortest_distances_of_other_pairs_Å": {"V–V": 3.49}, "lowest_mixture_of_other_formulas": [{"formula": "V4OF11", "space_group": "C2", "share_of_atoms": 0.5, "formation_energy_eV_per_atom": -3.117, "structure_is_from": "the Materials Project"}, {"formula": "V4O3F9", "space_group": "P1", "share_of_atoms": 0.5, "formation_energy_eV_per_atom": -2.96, "structure_is_from": "the Materials Project"}], "energy_above_that_mixture_meV_per_atom": -2}, "structure": {"cell": {"a": 8.891, "b": 5.13, "c": 9.35, "beta": 108.95}, "sites": [["V", "4c", 0.1112, 0, 0.3672], ["V", "4c", 0.1231, 0.5261, 0.871], ["O", "4c", 0.0324, 0.821, 0.7441], ["F", "2a", 0, 0.6165, 0], ["F", "2b", 0, 0.1281, 0.5], ["F", "4c", 0.0532, 0.3207, 0.2491], ["F", "4c", 0.2003, 0.2088, -0.0014], ["F", "4c", 0.2089, 0.7309, 0.5097], ["F", "4c", 0.2418, 0.4189, 0.7443]], "relaxed_in": "r²SCAN+U (U = 1 eV on V)", "before_relaxation": {"source": "a calculated one from the Alexandria database", "space_group": "C2", "cell": {"a": 9.17, "b": 5.282, "c": 9.541, "beta": 109.26}, "sites": [["V", "4c", 0.1131, 0, 0.3676], ["V", "4c", 0.1228, 0.5255, 0.8714], ["O", "4c", 0.0277, 0.8163, 0.7428], ["F", "2a", 0, 0.6107, 0], ["F", "2b", 0, 0.1142, 0.5], ["F", "4c", 0.0481, 0.3131, 0.2495], ["F", "4c", 0.2053, 0.2198, 0.0002], ["F", "4c", 0.2164, 0.7357, 0.5093], ["F", "4c", 0.2416, 0.4307, 0.7417]]}}, "notes_on_the_results": {"notes": ["Through its 1 O and 5 F, each V shares corners with 6 V (V–O/F–V 140 to 156°).", "Another structure of this formula, one from the Materials Project in space group P3_2, is level with the crystal, and has nearly the same volume.", "The magnetic order is undecided, since the lowest states are too close to rank with confidence.", "Occupations of the d shells' natural orbitals, out of 1 for each spin, with U = 1 eV on V: V1, majority 0.98, 0.37, 0.36, 0.30, 0.19 and minority 0.28, 0.18 × 2, 0.17, 0.07; V2, majority 0.95, 0.94, 0.22, 0.20, 0.14 and minority 0.19, 0.18, 0.09, 0.08, 0.07.", "The electrons with a U may settle in several states, and this is the lowest that a search found in this cell.", "The band gap is indirect, from a point near k = (0.55, 0.32, −0.56) to the zone-boundary point k = (1, 0, −0.5). Both edges of the gap belong to the majority spin. The least direct gap within one spin lies at a point near k = (0.57, 0.29, −0.53). Here k is in the reciprocal axes of the conventional cell."]}, "run_times": {"relaxation_and_ground_state": ["The learned potential PET-OMat, first guess at the structure, which DFT may not use (16 atoms): 11 s on 4 vCPUs (AMD EPYC).", "r²SCAN+U single point, 9 runs (16 atoms): from 10 s (30 k-points, spin-polarised, light settings) to 73 s (50 k-points, spin-polarised) on 4 vCPUs (Intel Xeon), summing to 4.9 min.", "r²SCAN+U single point, 22 runs (spin-polarised): from 9 s (32 atoms, 32 k-points, light settings) to 99 s (32 atoms, 120 k-points) on 16 vCPUs, summing to 12 min.", "r²SCAN+U search for the lowest filling of the orbitals, 2 runs (16 atoms, 15 k-points, spin-polarised, light settings): 15 s to 2.2 min each on 4 vCPUs (Intel Xeon).", "r²SCAN+U relaxation, 7 runs (spin-polarised): from 28 s (16 atoms, 64 k-points, 7 steps) to 63 s (32 atoms, 32 k-points, 7 steps) on 16 vCPUs, summing to 5.1 min.", "r²SCAN+U single point with band energies, 3 runs (16 atoms, 192 k-points, spin-polarised): from 18 s (bands at 79 k-points) to 35 s (bands at 40 k-points) on 16 vCPUs, summing to 85 s.", "Together these used 5.5 vCPU-hours."]}}